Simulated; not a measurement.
{"material": "amorphous Hf₅₂Al₃₆Si₁₂ oxide", "family": "amorphous high-κ oxides", "design": {"base": "Hf", "second": "Si", "second_percent": 12, "third": "Al", "third_percent": 36, "fourth": null, "fourth_percent": 0, "nitrogen": 0}, "nominal_atomic_percent": {"Al": 12.77, "Hf": 18.44, "O": 64.54, "Si": 4.26}, "method": "One cell of this glass, which learned potentials quenched from the melt and DFT then relaxed. One cell's values scatter about the glass's. Springs kept the hot anions from pairing. So fast a quench leaves more disorder than a real glass has, and the composition may really crystallise or unmix. VASP then calculated the cells in r²SCAN+rVV10 at one k-point, without spin. A cell counts as relaxed if no force is over 0.15 eV/Å. A learned potential proposes how the ions follow a strain or a field, and directions in which it slides are pinned. That can leave one cell's modulus a fifth too high. The moduli are Voigt's averages, an upper bound. Neighbours are counted within 1.32 times the cation's usual distance to its three nearest anions, and their means are over the cations. The mean bond length averages each kind of bond's median. The formation energy is from the elements' crystals and molecules, whose runs had their own cutoff and k-meshes, with no correction. The electrons' responses are plain r²SCAN's. The spectrum is of independent electrons on a finer mesh, with the empty bands raised by HSE06's shift. Tauc's line is fitted where α is 30,000 to 200,000 per cm, and no gap is given where it ends well below the cells' lowest transitions. The index is at 633 nm, from ε∞ in a finite field, with that spectrum's dispersion.", "check_against_measurements": {"summary": "Against measurements on dense films and bulk glasses of oxides and oxynitrides, this method's mean error, and its root-mean-square error in a change, were: density 1% low and 5% (45 cases); Young's modulus 18% low and 21% (29 cases); index 1% high and 3% (34 cases); dielectric constant κ 3% low and 37% (76 cases); Tauc gap 13% low and 23% (31 cases, and 1 with no value). Over amorphous materials of all sorts, they were 1% high and 2% for 50 bond lengths, and 1% high and 13% for 53 coordination numbers. No formation energy or thermal conductivity was compared.", "properties": {"density": {"bar": "met", "least_change_taken_as_resolved": "12%"}, "Young's modulus": {"bar": "missed, with an error in a change of 21% (23% among films), against a bar of 11% and 64% for predicting no change", "least_change_taken_as_resolved": "26%"}, "refractive index": {"bar": "missed, with an error in a change of 4.1% among films, against a bar of 3.5% and 19% for predicting no change", "least_change_taken_as_resolved": "7%"}, "dielectric constant κ": {"bar": "missed, with an error in a change of 37% (45% among films), against a bar of 15% and 90% for predicting no change", "least_change_taken_as_resolved": "57%"}, "Tauc gap": {"bar": "missed, with an error in a change of 23%, against a bar of 9% and 39% for predicting no change", "least_change_taken_as_resolved": "26%"}, "mean bond length": {"bar": "missed, with an error in a change of 2.7% among films, against a bar of 2% and 22% for predicting no change", "least_change_taken_as_resolved": "4%"}, "mean coordination number": {"bar": "missed, with an error in a change of 13% (15% among films), against a bar of 10% and 69% for predicting no change", "least_change_taken_as_resolved": "17%"}}}, "atoms_in_the_cell": {"Al": 12, "Hf": 18, "O": 62, "Si": 4}, "density_g_per_cm3": 6.683, "youngs_modulus_gpa": 150.09, "mean_coordination": 5.5, "mean_bond_length_angstrom": 1.981, "formation_energy_ev_per_atom": -3.431, "bulk_modulus_gpa": 125.977, "shear_modulus_gpa": 57.663, "failures": [], "structure_from_the_learned_potential": {"cubic_cell_side_angstrom": 10.492, "positions_angstrom": {"Al": [[3.308, 2.707, 0.128], [1.471, 4.211, 5.455], [3.053, 9.029, 8.095], [8.392, 0.882, 3.477], [4.465, 2.592, 8.099], [4.611, 4.353, 5.163], [8.976, 0.81, 7.755], [0.148, 8.775, 0.664], [6.778, 2.223, 9.447], [9.136, 2.689, 5.765], [0.376, 8.83, 7.699], [0.615, 0.218, 5.046]], "Hf": [[8.313, 7.943, 8.412], [1.42, 1.66, 7.749], [6.005, 1.495, 5.904], [5.951, 2.236, 2.162], [5.184, 6.738, 2.462], [5.457, 7.135, 6.35], [2.916, 4.512, 2.491], [0.576, 5.275, 0.759], [1.389, 5.721, 8.072], [7.073, 4.917, 7.7], [5.865, 9.96, 9.211], [5.374, 9.68, 3.558], [3.404, 1.583, 4.365], [9.311, 4.198, 3.067], [9.382, 5.885, 5.851], [9.325, 1.767, 0.327], [7.441, 5.182, 0.589], [2.307, 7.6, 5.557]], "O": [[9.199, 9.591, 7.467], [2.797, 3.643, 4.425], [7.865, 1.658, 6.607], [8.758, 5.843, 4.05], [9.195, 8.56, 1.59], [5.319, 0.911, 7.844], [8.462, 2.577, 4.109], [7.889, 3.383, 10.114], [1.051, 5.936, 5.807], [0.925, 9.104, 5.835], [10.016, 7.096, 7.415], [0.072, 0.306, 1.052], [7.311, 8.716, 10.186], [10.204, 8.531, 9.475], [2.048, 1.193, 5.805], [1.871, 9.328, 1.424], [6.447, 8.716, 7.741], [4.562, 0.183, 5.24], [4.659, 5.172, 3.515], [0.118, 5.15, 9.35], [10.234, 1.382, 6.389], [8.741, 4.21, 6.79], [6.234, 3.145, 8.046], [4.381, 3.828, 9.491], [4.132, 9.178, 9.419], [2.178, 4.041, 0.637], [6.045, 5.059, 5.95], [1.662, 10.158, 8.135], [7.913, 1.339, 1.797], [4.51, 0.796, 2.737], [1.882, 7.707, 7.774], [10.346, 3.823, 4.96], [3.23, 6.362, 1.775], [5.627, 1.528, 0.09], [7.066, 6.973, 1.713], [5.33, 5.769, 0.401], [5.591, 7.731, 4.366], [3.896, 8.502, 6.574], [9.192, 5.532, 1.387], [4.298, 2.858, 6.355], [1.764, 0.694, 3.368], [6.872, 0.429, 4.294], [6.711, 9.431, 2.135], [10.211, 1.659, 8.897], [7.637, 6.77, 6.698], [2.452, 1.411, 0.91], [5.299, 6.019, 8.258], [10.11, 3.173, 1.369], [4.266, 3.215, 1.658], [2.107, 7.797, 3.639], [2.915, 5.944, 9.347], [7.127, 3.97, 2.182], [3.698, 5.988, 5.835], [9.769, 0.073, 3.987], [5.351, 2.7, 4.25], [0.941, 4.878, 2.837], [4.116, 8.471, 2.26], [1.101, 7.229, 1.113], [1.601, 3.812, 7.183], [7.832, 6.06, 9.239], [7.825, 0.828, 9.213], [2.996, 2.005, 8.912]], "Si": [[4.434, 5.47, 9.542], [2.463, 7.855, 2.048], [1.582, 0.433, 1.747], [7.661, 8.456, 1.294]]}}, "structure_relaxed_by_dft": {"cubic_cell_side_angstrom": 10.487, "positions_angstrom": {"Al": [[3.306, 2.713, 0.126], [1.469, 4.211, 5.447], [3.053, 9.021, 8.099], [8.381, 0.872, 3.474], [4.451, 2.599, 8.089], [4.608, 4.359, 5.153], [8.976, 0.81, 7.75], [0.154, 8.779, 0.668], [6.766, 2.213, 9.412], [9.134, 2.694, 5.757], [0.377, 8.82, 7.697], [0.615, 0.214, 5.048]], "Hf": [[8.311, 7.942, 8.42], [1.415, 1.66, 7.74], [6.003, 1.517, 5.905], [5.943, 2.222, 2.153], [5.188, 6.747, 2.469], [5.465, 7.131, 6.361], [2.922, 4.509, 2.482], [0.574, 5.274, 0.753], [1.382, 5.712, 8.06], [7.088, 4.913, 7.692], [5.86, 9.96, 9.232], [5.369, 9.673, 3.594], [3.4, 1.593, 4.373], [9.304, 4.184, 3.057], [9.374, 5.904, 5.822], [9.303, 1.76, 0.311], [7.435, 5.172, 0.588], [2.307, 7.591, 5.564]], "O": [[9.198, 9.587, 7.462], [2.793, 3.645, 4.419], [7.865, 1.679, 6.622], [8.742, 5.834, 4.025], [9.203, 8.558, 1.606], [5.325, 0.923, 7.859], [8.441, 2.57, 4.107], [7.874, 3.375, 10.092], [1.046, 5.93, 5.799], [0.927, 9.098, 5.838], [10.01, 7.092, 7.409], [0.078, 0.311, 1.036], [7.317, 8.725, 10.198], [10.196, 8.524, 9.474], [2.04, 1.192, 5.802], [1.868, 9.325, 1.436], [6.448, 8.716, 7.748], [4.56, 0.197, 5.256], [4.656, 5.167, 3.504], [0.107, 5.134, 9.337], [10.229, 1.384, 6.382], [8.753, 4.217, 6.769], [6.219, 3.155, 8.021], [4.376, 3.828, 9.481], [4.129, 9.163, 9.429], [2.169, 4.03, 0.63], [6.045, 5.06, 5.944], [1.665, 10.153, 8.129], [7.902, 1.318, 1.792], [4.51, 0.789, 2.748], [1.883, 7.699, 7.772], [10.345, 3.814, 4.935], [3.235, 6.362, 1.773], [5.63, 1.516, 0.082], [7.067, 6.962, 1.697], [5.325, 5.767, 0.402], [5.582, 7.723, 4.368], [3.899, 8.493, 6.582], [9.186, 5.517, 1.379], [4.286, 2.858, 6.342], [1.764, 0.705, 3.368], [6.871, 0.43, 4.311], [6.707, 9.412, 2.168], [10.201, 1.66, 8.888], [7.634, 6.765, 6.701], [2.473, 1.406, 0.914], [5.304, 6.016, 8.252], [10.093, 3.164, 1.363], [4.273, 3.214, 1.643], [2.103, 7.783, 3.644], [2.907, 5.943, 9.339], [7.117, 3.954, 2.172], [3.694, 5.975, 5.844], [9.77, 0.083, 3.98], [5.35, 2.706, 4.246], [0.944, 4.872, 2.822], [4.113, 8.477, 2.27], [1.107, 7.229, 1.108], [1.597, 3.803, 7.171], [7.825, 6.055, 9.239], [7.823, 0.819, 9.206], [2.989, 2.009, 8.909]], "Si": [[4.431, 5.474, 9.535], [2.465, 7.852, 2.051], [1.584, 0.437, 1.745], [7.666, 8.453, 1.313]]}}, "run_times": ["melt and quench on the learned potential PET-MAD-S 1.6 (with VASP's single points, to correct its pressure), 6 runs (96 to 101 atoms): 5,002 to 7,903 s each on 4 vCPUs (AMD EPYC, Intel Xeon).", "r²SCAN+rVV10 relaxation in VASP, 6 runs (96 to 101 atoms): 255 to 495 s each on 16 vCPUs (AMD EPYC, Intel Xeon).", "r²SCAN response to a field in VASP, 4 runs (96 to 101 atoms): 1,109 to 1,574 s each on 16 vCPUs (AMD EPYC).", "r²SCAN+rVV10 force constants in VASP, 4 runs (96 to 101 atoms): 480 to 895 s each on 16 vCPUs (AMD EPYC, Intel Xeon).", "r²SCAN+rVV10 elastic constants in VASP, 6 runs (96 to 101 atoms): 816 to 1,598 s each on 16 vCPUs (AMD EPYC, Intel Xeon).", "HSE06 levels in VASP, 4 runs (96 to 101 atoms): 170 to 263 s each on 16 vCPUs (AMD EPYC).", "r²SCAN optical spectrum in VASP, 4 runs (96 to 101 atoms): 370 to 501 s each on 16 vCPUs (AMD EPYC, Intel Xeon)."]}